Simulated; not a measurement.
{"formula": "TaVCrRu", "space_group": "P4mm", "property": "electric field gradients and quadrupole couplings", "method": {"name": "r²SCAN", "program": "dft", "known_error": "In our tests on 74 crystals, 83 quadrupole couplings of various elements lay typically 10% from the measured ones, and within 25% four times in five, though small ones can be far off."}, "notes": ["The gradients are for atoms at rest. Vzz is the tensor's principal value of largest size. A coupling is the size of eQVzz/h, for the isotope's tabulated quadrupole moment Q (Stone, IAEA, INDC(NDS)-0833, 2021).", "Spin–orbit coupling is left out, which can move the gradients at and beside Ta. In our tests it moved some heavy elements' by next to nothing, and Bi's in Bi₂Se₃ by over half.", "The remaining notes are on the crystal's structure and ground state.", "r²SCAN puts the magnetic metals Cr, Fe and Co too low in energy beside many of their compounds, so one that has been made can seem unstable, most of all where that element is among its competing phases."], "caution": "Some of these results are doubtful; see the notes after them.", "values": {"sites": {"Ta": {"Vzz_1e21_V_per_m2": 1.99, "asymmetry": 0.0, "isotope": "181Ta", "quadrupole_coupling_size_MHz": 152, "highest_NQR_line_MHz": 32.6}, "V": {"Vzz_1e21_V_per_m2": -0.88, "asymmetry": 0.0, "Vzz_axis": "along c", "isotope": "51V", "quadrupole_coupling_size_MHz": 1.11, "highest_NQR_line_MHz": 0.238}, "Cr": {"Vzz_1e21_V_per_m2": 1.86, "asymmetry": 0.0, "isotope": "53Cr", "quadrupole_coupling_size_MHz": 6.74, "highest_NQR_line_MHz": 3.37}, "Ru": {"Vzz_1e21_V_per_m2": -1.59, "asymmetry": 0.0, "isotope": "101Ru", "quadrupole_coupling_size_MHz": 17.7, "highest_NQR_line_MHz": 5.31}}}, "structure": {"cell": {"a": 3.027, "c": 6.096}, "sites": [["Ta", "1a", 0, 0, 0], ["V", "1a", 0, 0, 0.4791], ["Cr", "1b", 0.5, 0.5, 0.2542], ["Ru", "1b", 0.5, 0.5, 0.731]], "relaxed_in": "r²SCAN", "starting_structure": "a calculated one from the Alexandria database"}, "ground_state": {"method": "r²SCAN", "program": "dft", "energy_above_hull_meV_per_atom": 54, "magnetic_order": "none"}, "notes_on_the_results": {"notes": ["By Löwdin's projections, V's d orbitals hold 3.82 electrons, and dxy + dx²−y² − (dxz + dyz)/2 − dz² is −0.01, with z along the axis of Vzz. These counts move charge from anions to cations, so they compare only between sites with like neighbours, and to about 0.03 electron. A positive imbalance makes Vzz more positive, but uneven p orbitals, which aren't counted, often outweigh it.", "At Ta, Cr and Ru, a coarser mesh of k-points may change the gradient by up to a quarter, or by 0.04 × 10²¹ V/m² where it is small."]}, "run_times": {"this_property": ["r²SCAN single point with electric field gradients (4 atoms, 17,576 k-points): 21 s on 16 vCPUs (AMD EPYC).", "r²SCAN single point with electric field gradients (4 atoms, 7,056 k-points): 42 s on 4 vCPUs (AMD EPYC).", "r²SCAN single point (4 atoms, 3,872 k-points): 31 s on 4 vCPUs (AMD EPYC).", "Together these used 10 vCPU-minutes."]}}